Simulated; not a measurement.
{"formula": "K2Ru(SO4)2·6H2O", "space_group": "P2_1/c", "property": "vacancy", "of": {"defect": "H vacancy", "site": ["H", "4e", 0.3514, 0.559, 0.4067], "charge": 0}, "method": {"name": "r²SCAN supercell, relaxed in a fixed cell", "program": "dft", "known_error": "In 25 pure metals the vacancy's energy was 0.3 eV from the measured one on average and up to 1.1 eV off, and five vacancies other than O's in compounds with a gap were 0.2 to 1.1 eV too low; no alloy or metallic compound was checked, and of magnetic compounds only two oxides, whose O vacancies were 0.3 and 0.9 eV too high."}, "notes": ["It is in a supercell of 124 atoms that repeats every 9.4 Å.", "In the compound the chemical potential of H is at most its element's, and wherever it is lower, the vacancy costs less by as much.", "This functional tends to spread holes that may really be localised, with a distortion and a deep level, and no starting structure was made to localise a single one.", "Only the neutral defect was calculated, though in a crystal with a gap a charged one may cost less.", "An element's sites are numbered in the order in which the structure lists them.", "The remaining notes are on the crystal's structure and ground state.", "The gap in r²SCAN is typically 20 to 30% too narrow, by our tests."], "structure": {"cell": {"a": 6.142, "b": 12.257, "c": 8.863, "beta": 104.89}, "sites": [["K", "4e", 0.3531, 0.155, 0.6422], ["Ru", "2a", 0, 0, 0], ["H", "4e", 0.0026, 0.1918, 0.8623], ["H", "4e", 0.0683, 0.6028, 0.7692], ["H", "4e", 0.0951, 0.1222, 0.2569], ["H", "4e", 0.3237, 0.0871, 0.2209], ["H", "4e", 0.3314, 0.6478, 0.5283], ["H", "4e", 0.3514, 0.559, 0.4067], ["S", "4e", 0.2714, 0.6318, 0.0843], ["O", "4e", 0.041, 0.1186, 0.832], ["O", "4e", 0.0486, 0.6705, 0.1004], ["O", "4e", 0.1706, 0.1136, 0.1728], ["O", "4e", 0.2441, 0.57, 0.9375], ["O", "4e", 0.3173, 0.5688, 0.508], ["O", "4e", 0.379, 0.5599, 0.2173], ["O", "4e", 0.4217, 0.727, 0.085]], "relaxed_in": "r²SCAN", "starting_structure": "a calculated one from the Materials Project"}, "values": {"formation_energy_with_its_atom_put_in_its_element_eV": 0.54, "the_same_with_no_atom_moved_eV": 1.59, "element_as": "H₂ molecules", "change_of_net_moment_muB": null}, "ground_state": {"method": "r²SCAN", "program": "dft", "energy_above_hull_meV_per_atom": 27, "magnetic_order": "none"}, "notes_on_the_results": {"notes": ["Of the sites that DFT relaxed, the cheapest is H6.", "Relaxing moves the nearest atom, O, by 0.22 Å outwards. The distances that shorten by 0.4 Å or more, to under 3.6 Å, are 2 K–O from 3.41 to 2.97 Å, 1 H–K from 4.11 to 3.36 Å, 1 H–O from 2.53 to 1.47 Å, 1 H–Ru from 3.92 to 3.05 Å, 1 H–O from 3.62 to 2.71 Å, 1 H–H from 3.16 to 1.98 Å and 5 more, which may include new bonds. One further H atom moves by 1.1 Å.", "It has no moment in this cell, where both spins share an odd number of electrons equally, though a lone vacancy would have at least one unpaired. A state with 1.0 μB lies 0.22 eV lower in this cell. It was set aside, since it lies higher once each has its estimated correction for band filling. That estimate is rough for such a vacancy, so its moment is unsure. The crystal's gap in r²SCAN is 2.70 eV, and the vacancy leaves 1.0 holes in the valence band or near it. Further empty levels lie down to about 0.3 eV under the conduction band. Electrons or holes crowd the band of so small a cell, and an estimate of that, 0.27 eV, has been taken off the energy. Even so, the vacancy's energy can lie 0.5 eV from a lone one's.", "A learned potential (PET-OMat) gave DFT its first guesses. It also pushed the atoms around this vacancy to look for other minima, and the lowest that it reached in that way led DFT to the same energy as another starting structure. From the undistorted crystal, DFT reached the same energy. Also relaxed: H5, at the same energy (its largest move is H's 1.15 Å and its shortest new contact is H–O at 1.46 Å); H4, 0.02 eV higher, but 0.26 eV lower without our estimates for crowded bands (its largest move is O's 0.35 Å); H2, 0.08 eV higher, but 0.19 eV lower without our estimates for crowded bands (its largest move is O's 0.36 Å); H1, 0.11 eV higher, but 0.16 eV lower without our estimates for crowded bands. H3 doesn't count, since on relaxing a neighbour moves into the vacancy."]}, "run_times": {"this_property": ["The learned potential PET-OMat, relaxations of a supercell with a vacancy (123 atoms, 6 defect positions): 9.2 min on 16 vCPUs (Intel Xeon).", "r²SCAN relaxation in a fixed cell, 27 runs (6 k-points): from 33 s (124 atoms, 7 steps) to 3.7 min (123 atoms, spin-polarised, 7 steps) on 16 vCPUs, summing to 37 min.", "r²SCAN single point, 39 runs: from 8 s (62 atoms, 12 k-points) to 4.2 min (123 atoms, 16 k-points, spin-polarised) on 16 vCPUs, summing to 37 min.", "Together these used 22 vCPU-hours.", "Its runs, timed or not, include those on the perfect crystal, but not any shared ones behind its element's energy."]}}